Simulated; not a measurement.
{"fragment": "CH3O", "formula": "CH3O", "covered_by": "chd*, 3 in the cell, or 1.9 a nm²", "abbreviations": {"chd": "1,3-cyclohexadiene, C6H8"}, "face": "Ru(0001)", "about": "Part of a network of reactions for the thermal atomic layer deposition of Ru on itself. The slab was cut from the crystal at rev-vdW-DF2's lattice (a = 2.711, c = 4.276 Å), and is 6.4 Å thick, with its lowest 50% of atoms held. In rev-vdW-DF2's tests of this slab with Cl, CO and an adatom, a finer k-mesh than the energies' moved an energy of adsorption by up to 0.01 eV (0.5%), a wider cell (where the site was the same) by 0.01 eV (0.6%), and more held layers by 0.07 eV (3.3%), where the percentages are of those energies' mean size.", "method": "Plane-wave PAW DFT in our DFT code. rev-vdW-DF2 made the structures and vibrations, from starts that learned potentials proposed, and r²SCAN+rVV10, optB88-vdW and RPBE are single points on those structures. optB88-vdW is close kin to rev-vdW-DF2, so their agreement shows little. RPBE has no dispersion, so it binds large fragments too weakly, to the slab and to each other. A star marks what is adsorbed. Energies are electronic, with no zero-point energy unless they say so. PET-MAD ran with D3 dispersion. The slab is Ru100, with its lowest 50 atoms held, in a cell of 1.59 nm² by 22.5 Å, with a dipole correction. Its k-mesh is 2×2 shifted for structures and 3×3 shifted for energies, which are extrapolated from a Gaussian smearing of 0.2 eV. Each energy had a search for lower electronic states. rev-vdW-DF2's also tested for a magnet, and the other methods have spin only where it found one. In a bond or a structure the slab's atoms are marked (s) and the layer's (l), and z is from the slab's highest atom under the layer alone. Atoms count as bonded within 1.22 times the sum of their covalent radii plus 0.1 Å, and hollows of different stacking aren't told apart. Wavenumbers are with the slab held still, so by the reduced mass the stretch of a bond to one of its atoms is too low, by up to about half where that atom is much the lighter. The layer is held still too, so the stretch of a heavy atom's bond to one of its light atoms can be several times too low. The layer's copies are spectators, and whatever the equation names is added to them. Every structure has that same count, which stay whole on the slab but are arranged anew, and its energy is taken against the layer alone, as its own search arranged it, which needn't be the lowest way. What is added can squeeze the spectators into the rest of a small cell, which can cost more than on a wide face at this coverage. Only a metal atom that is added, bare or in a complex, may bond to spectators, and not if one of its ligands is their like. Any other bond to one counts as another species, and so as another step. Whether such a layer would form, or last at a process's temperature, isn't tested here.", "the_layer_alone_in_rev-vdW-DF2": {"copies_by_their_bonds": {"C to 1 Ru (×3); C to 2 Ru; H to 1 Ru": 3}}, "known_errors": ["Against 9 binding energies of H, O and small molecules on Ru, Rh and Ir, derived from measurements, the mean absolute error was 0.33 eV (29% of the mean size) in rev-vdW-DF2, 0.49 (43%) in r²SCAN+rVV10, 0.33 (29%) in optB88-vdW and 0.29 (25%) in RPBE. In rev-vdW-DF2, all of them were too strong. RPBE's error is mostly that of NH₃ and two alkanes, which it binds too weakly or not at all. In rev-vdW-DF2, 7 differences between them of over 0.2 eV (0.61 on average) were 25% off, and 100% had the right sign. So rev-vdW-DF2 missed our pass mark (0.2 eV and 25%, with differences under 50% off and 85% right in sign). Trends between faces are barely tested. No measured case had a halogen, a precursor or a large ligand, or was on Mo or a compound.", "That check is of clean faces. Among spectators only two values were checked, water's binding among O on Ru and CO's barrier to burning among O on Rh (with 0.44 of a layer, against the measured 0.5), and the mean absolute error was 0.18 eV (20% of the mean size) in rev-vdW-DF2, 0.33 (37%) in r²SCAN+rVV10, 0.18 (21%) in optB88-vdW and 0.27 (30%) in RPBE. These are too few for a pass.", "A lower arrangement may exist. A fragment that is no step's reactant has seldom had such a start.", "Of 161 random states and tops on covered faces, a search twice as long from another seed found one lower by over 0.1 eV for 29 (18%), by 1.12 eV at most, and only a higher one for 25. It found one for 1 of the 2 that had none.", "In 14 random cases with no spin in the narrower cells, VASP's r²SCAN+rVV10 gave the saddles' heights over their two ends within 0.008 eV of this program's on average (1.0% of their mean size), and 0.04 eV at worst."], "search": "The learned potential PET-MAD relaxed 73 starts, and then 32 changes to the lowest. Some were set aside, as a spectator broke up (9 starts); it broke up (2 starts). Another learned potential relaxed the lowest again. DFT relaxed 4 of the proposed structures.", "reaction": "CH4(g) + H2O(g) → CH3O* + 1.5 H2(g)", "its_energy_eV": {"covered": {"rev-vdW-DF2": 0.51, "r²SCAN+rVV10": 0.49, "optB88-vdW": 0.41, "RPBE": 1.43, "range": "1.02 eV, 144% of their mean size (0.10 eV without RPBE)", "signs": "agree"}, "clean": {"rev-vdW-DF2": 0.34, "r²SCAN+rVV10": 0.32, "optB88-vdW": 0.28, "RPBE": 1.18}}, "rise_from_the_clean_face_eV": {"rev-vdW-DF2": 0.17, "r²SCAN+rVV10": 0.17, "optB88-vdW": 0.14, "RPBE": 0.25, "range": "0.11 eV, 60% of their mean size (0.03 eV without RPBE)", "signs": "agree"}, "in_rev-vdW-DF2": {"bonded": "O to 2 Ru", "bonded_on_the_clean_face": "O to 3 Ru", "bonds_to_the_slab_Å": {"O5–Ru(s)": [2.14, 2.16]}, "own_bonds_Å": {"C1–H2": 1.1, "C1–H3": 1.1, "C1–H4": 1.1, "C1–O5": 1.43}, "bader_charge_e": -0.54, "bader_charges_e": {"C1": 0.49, "H2": -0.0, "H3": 0.01, "H4": -0.0, "O5": -1.03}, "work_function_eV": {"the_layer_alone": 3.68, "with_it": 3.56}, "wavenumbers_cm-1": "72 116 153 225 281 340 980 1112 1122 1400 1416 1421 2870 2936 2947", "to_the_nearest_spectators_Å": ["O5–H(l) 2.32", "O5–H(l) 2.76", "H4–H(l) 3.95"], "structure_Å": "C1 0.00 0.00 2.77; H2 -0.20 0.93 3.33; H3 -0.95 -0.54 2.62; H4 0.68 -0.63 3.37; O5 0.61 0.32 1.52; Ru(s) 0.92 -1.06 -0.12; Ru(s) -0.39 1.22 -0.13; H(l) 2.73 -0.01 2.41; H(l) 1.94 2.59 2.35; H(l) 1.33 -4.42 2.48"}, "notes": ["Some of the clean face's values are from a cell of another width."], "run_times": ["a search for a fragment's layers with the learned potential PET-MAD (226 atoms): 4,389 s on 16 vCPUs (AMD EPYC).", "anneals by molecular dynamics, and relaxations with a learned potential, and not DFT (142 atoms): 111 s on one shared H100.", "relaxations with a learned potential, and not DFT, 2 runs (142 to 147 atoms): 1 to 2 s each on one shared H100.", "rev-vdW-DF2 relaxation of a slab in our DFT code, 8 runs (142 to 147 atoms): 220 to 438 s each on 16 vCPUs (AMD EPYC, Intel Xeon).", "rev-vdW-DF2 single point on a slab in our DFT code, with a search for lower electronic states, 5 runs (142 to 147 atoms): 122 to 2,513 s each on 16 vCPUs (AMD EPYC, Intel Xeon).", "a search for a fragment's poses with the learned potential PET-MAD (105 atoms): 223 s on 16 vCPUs (Intel Xeon).", "a search for a fragment's poses among spectators with the learned potential PET-MAD (147 atoms): 522 s on 16 vCPUs (AMD EPYC).", "r²SCAN+rVV10 single point on a slab in our DFT code, with a search for lower electronic states, 2 runs (142 to 147 atoms): 290 to 384 s each on 16 vCPUs (AMD EPYC).", "optB88-vdW single point on a slab in our DFT code, with a search for lower electronic states, 2 runs (142 to 147 atoms): 143 to 170 s each on 16 vCPUs (Intel Xeon).", "RPBE single point on a slab in our DFT code, with a search for lower electronic states, 2 runs (142 to 147 atoms): 88 to 170 s each on 16 vCPUs (AMD EPYC, Intel Xeon).", "rev-vdW-DF2 force constants of an adsorbate by finite differences in our DFT code (147 atoms): 2,155 s on 16 vCPUs (Intel Xeon)."]}